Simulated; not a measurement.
{"formula": "Na3Pu2F8", "space_group": "Cmmm", "property": "orbital make-up of the electronic states", "method": {"name": "r²SCAN+U (U = 1 eV on Pu), with Löwdin's projections of the states", "program": "dft", "known_error": "We haven't tested it with a U on an f shell, and without a U another choice of orbitals often changes a share by 10 to 60% of itself, and typically moves a centre by 0.1 eV, or by 0.3 for an early metal's d and 0.7 for a metal's p."}, "notes": ["The DFT code projects the states on free atoms' orbitals, made orthogonal by Löwdin's method, and our own script averages over energy, so counts and shares are approximate.", "A shell's centre is the mean energy of the middle 80% of its filled states, over all its element's atoms, and its marks are the means around their 10% and 90% points. Its count includes its share of the bonds, so a formally empty shell has one too.", "What a shell has below the lowest energy that is counted, as in the 2s bands of N, O and F, is left out, so its count can be short.", "Energies are from the Fermi level, and states are counted down to −12 eV. A shell may have gaps between its marks, so its centre is a mean and needn't be a level. Weight in a distant band can pull a mark far out, and the centre too.", "The U lowers the filled states of the shell that it acts on and raises the empty ones, so these figures depend on its size.", "In reality the 5f states of Pu are much changed by spin–orbit coupling and by correlation, which are left out, so their figures are only a rough guide.", "Densities of states are of both spins, and are converged to about 5%, except beside narrow peaks and in dips. Those at the Fermi level are averaged over about 0.1 eV, so beside a steep edge they take in its tail.", "The rest of the states lies in shells that aren't named, such as most elements' outer s, or in no orbital, as between the atoms. Most metals' empty p shells aren't projected on, so their neighbours' counts and shares take in part of that weight.", "The d shell of Pu is wide enough to take in part of the neighbours' states, so its weight in the filled states and at the Fermi level can be too high.", "The remaining notes are on the crystal's structure and ground state.", "The ground state's moments on plutonium are the spins alone, without the orbital moments that spin–orbit coupling brings. The real moments on plutonium, and their order, may be quite different, and in many such metals they vanish.", "r²SCAN+U can choose the wrong magnetic order, or give one to a crystal that really has none."], "caution": "The crystal's structure or ground state is in some doubt; see the notes after the results.", "structure": {"cell": {"a": 7.999, "b": 11.516, "c": 3.952}, "sites": [["Na", "2a", 0, 0, 0], ["Na", "4h", 0.2733, 0, 0.5], ["Pu", "4i", 0, 0.2631, 0], ["F", "4j", 0, 0.1249, 0.5], ["F", "4j", 0, 0.3787, 0.5], ["F", "8p", 0.2385, 0.1234, 0]], "relaxed_in": "r²SCAN+U (U = 1 eV on Pu)", "starting_structure": "a calculated one from the Alexandria database"}, "values": {"filled_shells": {"Pu 6d": {"electrons_per_atom": 0.8, "centre_eV": -8.22, "lower_mark_eV": -8.8, "upper_mark_eV": -7.1}, "Pu 5f": {"electrons_per_atom": 5.6, "centre_eV": -1.44, "lower_mark_eV": -2.7, "upper_mark_eV": -0.6}, "F 2p": {"electrons_per_atom": 5.6, "centre_eV": -7.61, "lower_mark_eV": -8.5, "upper_mark_eV": -6.7}}, "states_at_the_fermi_level_per_eV_per_atom": 0.41, "mean_states_per_eV_per_atom_in_ranges_from_the_fermi_level": {"−1.5 to 0 eV": 0.29, "−0.3 to 0 eV": 0.26, "0 to 0.3 eV": 0.26, "0 to 1.5 eV": 0.19}, "shares_at_the_fermi_level_percent": {"Pu 5f": 96, "F 2p": 2, "Pu 6d": 2, "the rest": 1}, "states_at_the_fermi_level_per_eV_per_atom_of_its_element": {"Pu 6d": 0.043, "Pu 5f": 2.58, "F 2p": 0.013}}, "ground_state": {"method": "r²SCAN+U", "program": "dft", "energy_above_hull_meV_per_atom": 72, "magnetic_order": "ferromagnetic", "kind_of_order_is_decided_in_this_method": false}, "notes_on_the_results": {"notes": ["Within 1.5 eV of the Fermi level the density of states, per eV and atom and averaged over about 0.1 eV, is highest (0.91) at −1.10 eV. It stays above half of that from −1.23 to −0.93 eV. Unaveraged, it is under 0.002, as in a gap or a very light band, from about −0.77 to −0.27 eV.", "The remaining notes are on the crystal's structure and ground state.", "The lowest calculated mixture of competing phases rests on the fitted energy of Pu, with which that metal's compounds can be off by 1 eV for each of its atoms. Alloys and other metal-rich compounds of Pu are left out in r²SCAN+U, and one of them might lower the mixture.", "The magnetic order is undecided, since the lowest states are too close to rank with confidence.", "The electrons with a U may settle in several states, and this is the lowest that a search found in this cell.", "The crystal comes out as a metal with its U, which suits insulators: a U favours moments, and an order of charges or orbitals that would open a gap can be missed."]}, "run_times": {"this_property": ["r²SCAN+U single point with density of states (13 atoms, 324 k-points, 1,700-point k-mesh for the density of states, spin-polarised): 90 s on 16 vCPUs (Intel Xeon)."]}}